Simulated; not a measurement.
{"step": "HF* → F* + H*", "face": "C54-TiSi₂(131)", "about": "Part of a network of reactions for the thermal atomic layer deposition of TiSi2 on itself. The slab was cut from the crystal at rev-vdW-DF2's lattice (a = 4.805, b = 8.267, c = 8.541 Å), and is 7.5 Å thick, with its lowest 50% of atoms held and Si and Ti outermost. In rev-vdW-DF2 its surface energy is 10% above that of the lowest face that was tried, (111), at chemical potentials midway between those of the film's equilibria with its two neighbouring solids. In rev-vdW-DF2's tests of this slab with Cl, CO and an adatom, a finer k-mesh than the energies' moved an energy of adsorption by up to 0.01 eV (0.8%), a wider cell (where the site was the same) by 0.008 eV (0.5%), and more held layers by 0.01 eV (0.7%), where the percentages are of those energies' mean size. By rev-vdW-DF2's static energies this ending would take up more Si even at the film's Si-poor limit, so a lone fragment here binds to a face that would probably be partly covered. The film is taken to be this form of the crystal, though it may grow in another, or be amorphous.", "method": "Plane-wave PAW DFT in our DFT code. rev-vdW-DF2 made the structures and vibrations, from starts that learned potentials proposed, and r²SCAN+rVV10, optB88-vdW and RPBE are single points on those structures. optB88-vdW is close kin to rev-vdW-DF2, so their agreement shows little, and RPBE has no dispersion, so it binds large fragments too weakly. A star marks what is adsorbed. Each fragment is alone in its cell on a clean face, where a film that grows is crowded and rough. Energies are electronic, with no zero-point energy unless they say so. The slab is Ti24Si48, with its lowest 36 atoms held, in a cell of 1.11 nm² by 22.5 Å, with a dipole correction. Its k-mesh is 2×2 shifted for structures and 3×3 shifted for energies, which are extrapolated from a Gaussian smearing of 0.2 eV. Each energy had a search for lower electronic states. rev-vdW-DF2's also tested for a magnet, and the other methods have spin only where it found one. Wavenumbers are with the slab held still, so by the reduced mass the stretch of a bond to one of its atoms is too low, by up to about half where that atom is much the lighter. Reactants and products are each at their lowest found, and apart, from runs that aren't among those timed here. Free molecules and solids were relaxed in rev-vdW-DF2 too, in cells and meshes of their own, and each method has one cutoff for them and the slab. Atoms count as bonded within 1.22 times the sum of their covalent radii plus 0.1 Å, and hollows of different stacking aren't told apart.", "search": "The learned potential PET-MAD began 18 scans and 40 guesses with the bonds half made, and refined the lowest, which it also tried at 24 other places. Another learned potential climbed from 32 copies of the lowest tops. DFT tried 3 of the lowest paths, and a lower one may exist. Moves between sites and conformers are taken to be faster than the step. One calculator jumped between all these structures, which is the likely cause of any warning on its trajectory's energy.", "known_errors": ["Against 15 barriers of small molecules on Ru, Rh, Ir and NiAl, derived from measurements (three are those of functionals that match molecular beams, one of them RPBE), the mean absolute error was 0.41 eV (46% of the mean size) in rev-vdW-DF2, 0.50 (55%) in r²SCAN+rVV10, 0.35 (39%) in optB88-vdW and 0.16 (18%) in RPBE. On average rev-vdW-DF2 put the 7 from the gas 0.56 eV (77%) too low, the 5 splittings on the surface 0.29 eV (31%) too low and the 3 recombinations 0.28 eV (22%) too high. In rev-vdW-DF2, 29 differences between them of over 0.2 eV (0.87 on average) were 58% off, and 86% had the right sign. So rev-vdW-DF2 missed our pass mark (0.2 eV and 25%, with differences under 50% off and 85% right in sign). RPBE met it. Trends between faces are barely tested. No measured case had a halogen, a precursor or a large ligand, or was on Mo or a silicide.", "A random 162 steps were searched again on PET-MAD alone, about three times as hard and from another seed. In rev-vdW-DF2 its top was over 0.1 eV lower (about 14% of a typical barrier) in 24, and that much higher in 11. Only 10 of the lower ones were converged saddles that lead to the products, and those were at most 0.5 eV lower.", "As a test of the program alone, VASP made r²SCAN+rVV10 single points on the same structures for 1099 steps of smaller fragments without spin. Its barriers differed from our DFT code's by a mean 0.004 eV (0.6% of their mean size), and by at most 0.03."], "outcome": "The top is a saddle that was converged on DFT's forces, with a negative curvature along its mode. DFT relaxations from its two sides gave the structures before and after it. Those could stop at 0.05 eV/Å, so either may be a shelf and no true minimum.", "top_above_the_reactants_eV": {"rev-vdW-DF2": 0.0, "r²SCAN+rVV10": 0.01, "optB88-vdW": 0.0, "RPBE": 0.02, "range": "0.02 eV, of values near zero (0.01 eV without RPBE)"}, "top_above_the_free_molecule_eV": {"rev-vdW-DF2": -0.8, "r²SCAN+rVV10": -0.9, "optB88-vdW": -0.82, "RPBE": -0.49, "range": "0.41 eV, 54% of their mean size (0.10 eV without RPBE)", "signs": "agree"}, "reaction_energy_eV": {"rev-vdW-DF2": -1.43, "r²SCAN+rVV10": -1.42, "optB88-vdW": -1.51, "RPBE": -1.37, "range": "0.14 eV, 10% of their mean size (0.09 eV without RPBE)", "signs": "agree"}, "rates": {"about": "By transition-state theory, at kT/h over the highest in free energy of the top and the two sides, with no tunnelling, diffusion or count of equivalent paths. Where two fragments meet, a constant is per site, and is to be multiplied by both coverages. The adsorbate's atoms vibrate harmonically on a rigid slab, with imaginary modes and those under 50 cm⁻¹ raised to that, which understates the entropy of what is loosely bound.", "°C": [200, 300, 400], "forward": {"rev-vdW-DF2_zero_point_change_to_the_top_eV": -0.06, "rev-vdW-DF2_prefactor_over_the_top_at_300_°C_per_s": "3.4e+12", "log10_rate_constant_per_s": {"rev-vdW-DF2": [13.0, 13.0, 13.0], "r²SCAN+rVV10": [13.0, 13.0, 12.9], "optB88-vdW": [13.0, 13.0, 13.0], "RPBE": [12.9, 12.9, 12.8], "range": [0.1, 0.1, 0.2], "range_without_RPBE": [0.0, 0.0, 0.1]}}, "backward": {"rev-vdW-DF2_zero_point_change_to_the_top_eV": -0.03, "rev-vdW-DF2_prefactor_over_the_top_at_300_°C_per_s": "5.3e+12", "log10_rate_constant_per_s": {"rev-vdW-DF2": [-2.3, 0.4, 2.3], "r²SCAN+rVV10": [-2.3, 0.4, 2.3], "optB88-vdW": [-3.2, -0.3, 1.7], "RPBE": [-1.7, 0.8, 2.6], "range": [1.5, 1.1, 0.9], "range_without_RPBE": [0.9, 0.7, 0.6]}}, "from_the_gas": {"about": "Of an ideal gas that is trapped at every collision, and then either leaves or takes this step, on 15 sites a nm².", "collisions_per_site_and_s_at_10_Pa": [18000.0, 16000.0, 15000.0], "log10_chance_per_collision": {"rev-vdW-DF2": [0.0, 0.0, 0.0], "r²SCAN+rVV10": [0.0, 0.0, 0.0], "optB88-vdW": [0.0, 0.0, 0.0], "RPBE": [0.0, 0.0, 0.0], "range": [0.0, 0.0, 0.0], "range_without_RPBE": [0.0, 0.0, 0.0]}}}, "in_rev-vdW-DF2": {"apart": {"HF*": "F to 1 Ti", "F*": "F to 1 Ti", "H*": "H to 2 Ti"}, "along_the_path": {"before": {"eV_against_the_top_on_the_structures_mesh": 0.0, "parting_F1–H2_Å": 1.03, "bonded": "F to 1 Ti"}, "top": {"eV_against_the_top_on_the_structures_mesh": 0.0, "parting_F1–H2_Å": 1.09, "bonded": "F to 1 Ti"}, "after": {"eV_against_the_top_on_the_structures_mesh": -1.44, "parting_F1–H2_Å": 3.16, "bonded": "F to 1 Ti; H to 1 Si and 1 Ti"}}, "at_the_top": {"bonds_to_the_slab_Å": {"F1–Ti(s)": [2.08]}, "own_bonds_Å": {"F1–H2": 1.09}, "bader_charge_e": -0.28, "bader_charges_e": {"F1": -0.71, "H2": 0.43}, "work_function_eV": {"clean": 4.38, "with_it": 4.55}, "d_band_centre_of_the_bonded_atoms_when_clean_eV": 0.95, "largest_move_of_a_slab_atom_Å": 0.15, "wavenumbers_cm-1": "227i 102 204 620 705 1346", "structure_Å": "F1 0.00 0.00 1.93; H2 0.79 -0.59 1.45; Ti(s) -0.50 0.64 0.01"}}, "notes": ["No barrier was sought between the gas and its adsorbed state."], "run_times": ["a search for a fragment's poses with the learned potential PET-MAD (74 atoms): 129 s on 16 vCPUs (Intel Xeon).", "a search for a step's saddles with the learned potential PET-MAD (74 atoms): 836 s on 16 vCPUs (AMD EPYC).", "rev-vdW-DF2 search for a saddle and its ends in our DFT code, with the learned potential PET-MAD choosing the steps (74 atoms): 538 s on 16 vCPUs (AMD EPYC).", "rev-vdW-DF2 relaxation of a slab in our DFT code (72 atoms): 31 s on 16 vCPUs (AMD EPYC).", "rev-vdW-DF2 single point on a slab in our DFT code, with a search for lower electronic states, 3 runs (72 to 74 atoms): 17 to 337 s each on 16 vCPUs (AMD EPYC, Intel Xeon).", "r²SCAN+rVV10 single point on a slab in our DFT code, with a search for lower electronic states, 2 runs (72 to 74 atoms): 97 to 104 s each on 16 vCPUs (AMD EPYC, Intel Xeon).", "optB88-vdW single point on a slab in our DFT code, with a search for lower electronic states, 2 runs (72 to 74 atoms): 41 to 42 s each on 16 vCPUs (AMD EPYC, Intel Xeon).", "RPBE single point on a slab in our DFT code, with a search for lower electronic states, 2 runs (72 to 74 atoms): 38 to 48 s each on 16 vCPUs (Intel Xeon).", "searches for saddles and their ends with a learned potential, and not DFT (74 atoms): 18 s on one shared H100.", "rev-vdW-DF2 force constants of an adsorbate by finite differences in our DFT code (74 atoms): 206 s on 16 vCPUs (Intel Xeon)."]}